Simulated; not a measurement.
{"formula": "Ni5GaP2", "space_group": "Immm", "property": "Bader charges", "method": {"name": "r²SCAN, with Bader's analysis of the density", "program": "our DFT code", "known_error": "In our tests on over 100 crystals, our DFT code's and VASP's mean charges of an element differed by 0.01 e in the median, and by about 0.3 e at most, in perchlorates, where our DFT code's match a calculation with all the electrons."}, "notes": ["Sites are numbered by element in the order of the structure's list, and are given only where an element's atoms differ by 0.05 e or more.", "A Bader charge is not an oxidation state: in a salt it's usually smaller, and in an alloy it also counts how the atoms share the space.", "Our own script averages the atoms' charges, and gives any maximum of the density on a bond between two like atoms of a non-metal or metalloid to those atoms.", "Electrons between the atoms, as in an electride, count as an atom's unless the density has a maximum there."], "caution": "The crystal's structure or ground state is in some doubt; see the notes after the results.", "structure": {"cell": {"a": 3.498, "b": 5.054, "c": 10.657}, "sites": [["Ni", "2a", 0, 0, 0], ["Ni", "8l", 0, 0.253, 0.3713], ["Ga", "2d", 0.5, 0, 0.5], ["P", "4i", 0, 0, 0.205]], "relaxed_in": "r²SCAN", "starting_structure": "a calculated one from the Alexandria database"}, "values": {"mean_charges_e": {"Ni": 0.04, "Ga": 0.38, "P": -0.29}, "charges_of_unlike_sites_e": {"Ni1": -0.03, "Ni2": 0.06}, "mean_basin_volumes_Å3": {"Ni": 10.8, "Ga": 13.0, "P": 13.5}}, "ground_state": {"method": "r²SCAN", "program": "our DFT code", "energy_above_hull_meV_per_atom": 59, "magnetic_order": "none"}, "notes_on_the_results": {"notes": ["The remaining notes are on the crystal's structure and ground state.", "The crystal's relaxation moved far from the starting structure."]}, "run_times": {"this_property": ["Our DFT code, r²SCAN single point with Bader charges (8 atoms, 960 k-points): 61 s on 4 vCPUs (Intel Xeon)."]}}